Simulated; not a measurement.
{"formula": "SrZn2GeSi", "space_group": "I4mm", "property": "relaxed structure and formation energy", "method": {"name": "r²SCAN", "program": "dft", "known_error": "On alloys and other crystals with few anions or none in our tests, it missed measured formation enthalpies by 0.05 eV per atom and volumes by 1.5% on average. Its competing phases and elements may have used any of our builds. Put on one zero, their energies agreed within 0.13 meV per atom in nine of ten, but about one magnetic run in fifty ended in another state."}, "notes": ["A learned potential took the relaxation's first steps, and DFT finished it. No distortion of lower symmetry was looked for, except any that an order of spins or orbitals brings, so the crystal may be unstable against one.", "The hull is built from a list of measured and predicted phases of these elements, in the same method. Most of those were relaxed by a learned potential and then loosely by DFT, which in a few left the potential's cell as it was.", "The states at the Fermi level are averaged over about 0.1 eV.", "Our list of phases has no other structure of this formula, so none was compared."], "structure": {"cell": {"a": 4.361, "c": 10.309}, "sites": [["Sr", "2a", 0, 0, 0], ["Zn", "4b", 0, 0.5, 0.2484], ["Ge", "2a", 0, 0, 0.3845], ["Si", "2a", 0, 0, 0.6229]], "relaxed_in": "r²SCAN", "before_relaxation": {"source": "a calculated one from the Open Quantum Materials Database", "space_group": "I4mm", "cell": {"a": 4.395, "c": 10.404}, "sites": [["Sr", "2a", 0, 0, 0], ["Zn", "4b", 0, 0.5, 0.2475], ["Ge", "2a", 0, 0, 0.3844], ["Si", "2a", 0, 0, 0.6219]]}}, "values": {"formation_energy_eV_per_atom": -0.388, "energy_above_hull_meV_per_atom": 11, "cohesive_energy_eV_per_atom": 3.05, "band_gap_eV": 0.0, "states_at_fermi_level_per_eV_per_atom": 0.15, "unenhanced_sommerfeld_coefficient_mJ_per_K2_per_mol_of_atoms": 0.35, "density_g_per_cm3": 5.4, "volume_Å3_per_atom": 19.61, "magnetic_order": "none", "dimensions_of_bonding": 3, "is_polar": true, "nearest_neighbours_Å": {"Ge–Si": 2.46, "Zn–Si": 2.54, "Sr–Ge": 3.31}, "neighbours": {"Sr": "4 Ge at 3.31 Å, 4 Si at 3.33 Å and 8 Zn (4 at 3.36 and 4 at 3.39 Å) [1 more Si at 3.89 Å]", "Zn": "2 Si at 2.54 Å, 2 Ge at 2.59 Å, 4 Zn at 3.08 Å and 4 Sr (2 at 3.36 and 2 at 3.39 Å)", "Ge": "1 Si at 2.46 Å, 4 Zn at 2.59 Å and 4 Sr at 3.31 Å [1 more Sr at 3.96 Å]", "Si": "1 Ge at 2.46 Å, 4 Zn at 2.54 Å and 4 Sr at 3.33 Å [1 more Sr at 3.89 Å]"}, "lowest_mixture_of_other_formulas": [{"formula": "SrZnGe", "space_group": "P6_3/mmc", "share_of_atoms": 0.506, "formation_energy_eV_per_atom": -0.63, "structure_is_by_analogy": true}, {"formula": "Sr4Zn51", "space_group": "R-3", "share_of_atoms": 0.216, "formation_energy_eV_per_atom": -0.219, "structure_is_from": "the Materials Project"}, {"formula": "Si", "share_of_atoms": 0.2}, {"formula": "SrZn2Ge2", "space_group": "I4/mmm", "share_of_atoms": 0.078, "formation_energy_eV_per_atom": -0.42, "structure_is_from": "the Materials Project"}], "energy_above_that_mixture_meV_per_atom": 11}, "notes_on_the_results": {"notes": ["The formation energy is relative to fcc Sr (ferromagnetic in r²SCAN, unlike the real metal; the moments lower that metal by about 8 meV per Sr atom), hcp Zn, diamond Ge and diamond Si.", "No lower state came from starting with parallel spins.", "Its electrons could fill whole bands, but these overlap the next by at least 0.96 eV."]}, "run_times": {"relaxation_and_ground_state": ["The learned potential PET-MAD, first guess at the structure, which DFT may not use (5 atoms): 16 s on 4 vCPUs (AMD EPYC).", "r²SCAN single point, 5 runs (5 atoms): from 6 s (400 k-points, light settings) to 10 s (864 k-points) on 4 vCPUs (AMD EPYC), summing to 42 s.", "r²SCAN relaxation (5 atoms, 400 k-points, 5 steps): 15 s on 4 vCPUs (AMD EPYC).", "r²SCAN single point with band energies (5 atoms, 512 k-points, bands at 199 k-points): 20 s on 4 vCPUs (AMD EPYC).", "Together these used 6.2 vCPU-minutes."]}}